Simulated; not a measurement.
{"material": "amorphous B₀.₇Ba₀.₃O₁.₃₅ on GaN", "family": "amorphous insulators on GaN and silicon carbide", "design": {"channel": "GaN", "host": "B", "guest": "Ba", "share": 0.3, "nitrogen": 0}, "what": "one periodic stack of amorphous B₀.₇Ba₀.₃O₁.₃₅ and GaN(0001), with two interfaces", "formula": "Ba16Ga120B36H18N120O79", "method": "Quenched from the melt with the learned potential PET-MAD, and partly relaxed in r²SCAN with the channel's inner planes held. The barriers use this stack's line-up, HSE06 edges for the channel, and dielectric-dependent PBE0 edges for the vibrating glass. The channel is two mirrored halves, whose backs are capped with hydrogen and face each other across a gap.", "check_against_measurements": {"summary": "Barriers for holes were compared with 18 photoemission values from three groups, mostly of simple oxides on GaN. A change of insulator within one group's values was 0.63 eV off, against 1.03 eV for predicting no change, but among the metal oxides alone it was hardly better than predicting no change. Barriers for electrons failed the same check (1.6 eV off, no better than no change), and oxynitrides, the interface's own dipole and the other properties are unchecked.", "properties": {"barrier for holes": {"bar": "missed, with an error in a change of 0.63 eV, where 0.5 was allowed and predicting no change gives 1.03", "least_change_taken_as_resolved": "0.65 eV"}}, "failed": {"barrier for electrons": "an error in a change of 1.63 eV, against a bar of 0.50 and 1.60 for predicting no change"}}, "known_limit": "Against 12 measured cases on GaN and SiC, ten of this method's conduction edges were within about 0.8 eV, as often high as low. MgO's was about 3 eV too low, and that of an oxide of Al and Ti 1.5 eV too high. So a change in the barrier for electrons between insulators was no better than predicting none.", "caveats": ["By our own rule, a cell is partly crystallised if its cations' strongest Bragg peak is over half a perfect crystal's. Glassy ones have 0.15 to 0.4 of it, and some lie between.", "The hybrid's gaps of these glasses can miss those of real films by about 2 eV either way. Silica's is 9.9 eV against a measured 8.9 (Afanas'ev and Stesmans, 2000), and MgO's barriers on GaN are 2.3 eV for holes and 0.1 for electrons, against a measured 1.2 and 2.8 (Supardan and colleagues, 2019)."], "quench_ps": 13.8, "partly_crystallised": false, "strongest_bragg_peak_of_the_cations": 0.226, "barriers_ev": {"electrons": 2.142, "holes": 2.373}, "r2scan_gap_at_one_k_point_ev": 1.841, "largest_force_left_ev_angstrom": 0.269, "structure_from_learned_potential": {"lattice_angstrom": [[9.567, 5.524, 0.0], [-9.567, 5.524, 0.0], [0.0, 0.0, 53.293]], "sites_fractional": [["Ga", 0.0035, 0.5034, 0.5269], ["Ga", 0.1647, 0.8259, 0.526], ["Ga", 0.0026, 0.9966, 0.5276], ["Ga", 0.1686, 0.3336, 0.5263], ["Ga", 0.3344, 0.6682, 0.5254], ["Ga", 0.3496, 0.1633, 0.5264], ["Ga", 0.492, 0.4968, 0.526], ["Ga", 0.667, 0.8443, 0.526], ["Ga", 0.4923, 0.0137, 0.526], ["Ga", 0.6635, 0.3294, 0.5311], ["Ga", 0.8233, 0.6598, 0.5268], ["Ga", 0.832, 0.1646, 0.5259], ["N", 0.1663, 0.663, 0.5125], ["N", 0.321, 0.9912, 0.5121], ["N", 0.174, 0.1648, 0.5165], ["N", 0.3309, 0.5009, 0.5133], ["N", 0.4984, 0.8426, 0.5152], ["N", 0.5059, 0.3387, 0.5148], ["N", 0.6594, 0.6703, 0.5155], ["N", 0.8395, 0.0019, 0.5141], ["N", 0.6691, 0.1706, 0.5146], ["N", 0.8322, 0.4968, 0.5155], ["N", 0.995, 0.8262, 0.5157], ["N", 0.9999, 0.3323, 0.5156], ["Ga", 0.1664, 0.6662, 0.4771], ["Ga", 0.3316, 0.9985, 0.4767], ["Ga", 0.168, 0.1659, 0.4787], ["Ga", 0.333, 0.5003, 0.4773], ["Ga", 0.4993, 0.8348, 0.4781], ["Ga", 0.5019, 0.3341, 0.4782], ["Ga", 0.6657, 0.6671, 0.4782], ["Ga", 0.8346, 0.0004, 0.4777], ["Ga", 0.6671, 0.1683, 0.4782], ["Ga", 0.8329, 0.4987, 0.4788], ["Ga", 0.9997, 0.8321, 0.4785], ["Ga", 0.0001, 0.3339, 0.4783], ["N", 0.0, 0.5, 0.4657], ["N", 0.1667, 0.8333, 0.4657], ["N", 0.0, 0.0, 0.4657], ["N", 0.1667, 0.3333, 0.4657], ["N", 0.3333, 0.6667, 0.4657], ["N", 0.3333, 0.1667, 0.4657], ["N", 0.5, 0.5, 0.4657], ["N", 0.6667, 0.8333, 0.4657], ["N", 0.5, 0.0, 0.4657], ["N", 0.6667, 0.3333, 0.4657], ["N", 0.8333, 0.6667, 0.4657], ["N", 0.8333, 0.1667, 0.4657], ["Ga", 0.0, 0.5, 0.429], ["Ga", 0.1667, 0.8333, 0.429], ["Ga", 0.0, 0.0, 0.429], ["Ga", 0.1667, 0.3333, 0.429], ["Ga", 0.3333, 0.6667, 0.429], ["Ga", 0.3333, 0.1667, 0.429], ["Ga", 0.5, 0.5, 0.429], ["Ga", 0.6667, 0.8333, 0.429], ["Ga", 0.5, 0.0, 0.429], ["Ga", 0.6667, 0.3333, 0.429], ["Ga", 0.8333, 0.6667, 0.429], ["Ga", 0.8333, 0.1667, 0.429], ["N", 0.1667, 0.6667, 0.417], ["N", 0.3333, 1.0, 0.417], ["N", 0.1667, 0.1667, 0.417], ["N", 0.3333, 0.5, 0.417], ["N", 0.5, 0.8333, 0.417], ["N", 0.5, 0.3333, 0.417], ["N", 0.6667, 0.6667, 0.417], ["N", 0.8333, 1.0, 0.417], ["N", 0.6667, 0.1667, 0.417], ["N", 0.8333, 0.5, 0.417], ["N", 0.0, 0.8333, 0.417], ["N", 1.0, 0.3333, 0.417], ["Ga", 0.1667, 0.6667, 0.3803], ["Ga", 0.3333, 1.0, 0.3803], ["Ga", 0.1667, 0.1667, 0.3803], ["Ga", 0.3333, 0.5, 0.3803], ["Ga", 0.5, 0.8333, 0.3803], ["Ga", 0.5, 0.3333, 0.3803], ["Ga", 0.6667, 0.6667, 0.3803], ["Ga", 0.8333, 1.0, 0.3803], ["Ga", 0.6667, 0.1667, 0.3803], ["Ga", 0.8333, 0.5, 0.3803], ["Ga", 0.0, 0.8333, 0.3803], ["Ga", 1.0, 0.3333, 0.3803], ["N", 0.0, 0.5, 0.3683], ["N", 0.1667, 0.8333, 0.3683], ["N", 0.0, 0.0, 0.3683], ["N", 0.1667, 0.3333, 0.3683], ["N", 0.3333, 0.6667, 0.3683], ["N", 0.3333, 0.1667, 0.3683], ["N", 0.5, 0.5, 0.3683], ["N", 0.6667, 0.8333, 0.3683], ["N", 0.5, 0.0, 0.3683], ["N", 0.6667, 0.3333, 0.3683], ["N", 0.8333, 0.6667, 0.3683], ["N", 0.8333, 0.1667, 0.3683], ["Ga", 0.0, 0.5, 0.3315], ["Ga", 0.1667, 0.8333, 0.3315], ["Ga", 0.0, 0.0, 0.3315], ["Ga", 0.1667, 0.3333, 0.3315], ["Ga", 0.3333, 0.6667, 0.3315], ["Ga", 0.3333, 0.1667, 0.3315], ["Ga", 0.5, 0.5, 0.3315], ["Ga", 0.6667, 0.8333, 0.3315], ["Ga", 0.5, 0.0, 0.3315], ["Ga", 0.6667, 0.3333, 0.3315], ["Ga", 0.8333, 0.6667, 0.3315], ["Ga", 0.8333, 0.1667, 0.3315], ["N", 0.1667, 0.6667, 0.3195], ["N", 0.3333, 1.0, 0.3195], ["N", 0.1667, 0.1667, 0.3195], ["N", 0.3333, 0.5, 0.3195], ["N", 0.5, 0.8333, 0.3195], ["N", 0.5, 0.3333, 0.3195], ["N", 0.6667, 0.6667, 0.3195], ["N", 0.8333, 1.0, 0.3195], ["N", 0.6667, 0.1667, 0.3195], ["N", 0.8333, 0.5, 0.3195], ["N", 0.0, 0.8333, 0.3195], ["N", 1.0, 0.3333, 0.3195], ["H", 0.3333, 1.0, 0.3004], ["H", 0.1667, 0.1667, 0.3004], ["H", 0.3333, 0.5, 0.3004], ["H", 0.5, 0.8333, 0.3004], ["H", 0.6667, 0.6667, 0.3004], ["H", 0.6667, 0.1667, 0.3004], ["H", 0.8333, 0.5, 0.3004], ["H", 0.0, 0.8333, 0.3004], ["H", 1.0, 0.3333, 0.3004], ["Ga", 0.0003, 0.5014, 0.0004], ["Ga", 0.161, 0.8357, 1.0], ["Ga", 0.9983, 0.0005, 0.0004], ["Ga", 0.1651, 0.3336, 1.0], ["Ga", 0.334, 0.6697, 0.9997], ["Ga", 0.3338, 0.1706, 0.9999], ["Ga", 0.4964, 0.4954, 0.0003], ["Ga", 0.6645, 0.8326, 0.0003], ["Ga", 0.5013, 0.0003, 0.9999], ["Ga", 0.6648, 0.332, 0.9995], ["Ga", 0.8314, 0.6668, 1.0], ["Ga", 0.8349, 0.1733, 0.0011], ["N", 0.1669, 0.6706, 0.0112], ["N", 0.3324, 0.001, 0.0106], ["N", 0.165, 0.1669, 0.0117], ["N", 0.332, 0.5013, 0.0113], ["N", 0.4994, 0.8335, 0.0133], ["N", 0.5011, 0.3333, 0.013], ["N", 0.6635, 0.6648, 0.0113], ["N", 0.8312, 0.0017, 0.0113], ["N", 0.6654, 0.1669, 0.0121], ["N", 0.8322, 0.5004, 0.0112], ["N", 0.9961, 0.8336, 0.0135], ["N", 0.0014, 0.3367, 0.0139], ["Ga", 0.167, 0.6673, 0.0483], ["Ga", 0.3334, 0.0001, 0.0481], ["Ga", 0.1665, 0.1667, 0.0485], ["Ga", 0.3331, 0.5003, 0.0483], ["Ga", 0.5, 0.8334, 0.0491], ["Ga", 0.5006, 0.3333, 0.0489], ["Ga", 0.6664, 0.6664, 0.0484], ["Ga", 0.8331, 0.0002, 0.0484], ["Ga", 0.6664, 0.1667, 0.0486], ["Ga", 0.8332, 0.4999, 0.0483], ["Ga", 0.9996, 0.8333, 0.0492], ["Ga", 0.0005, 0.3339, 0.0494], ["N", 0.0, 0.5, 0.0607], ["N", 0.1667, 0.8333, 0.0607], ["N", 0.0, 0.0, 0.0607], ["N", 0.1667, 0.3333, 0.0607], ["N", 0.3333, 0.6667, 0.0607], ["N", 0.3333, 0.1667, 0.0607], ["N", 0.5, 0.5, 0.0607], ["N", 0.6667, 0.8333, 0.0607], ["N", 0.5, 0.0, 0.0607], ["N", 0.6667, 0.3333, 0.0607], ["N", 0.8333, 0.6667, 0.0607], ["N", 0.8333, 0.1667, 0.0607], ["Ga", 0.0, 0.5, 0.0975], ["Ga", 0.1667, 0.8333, 0.0975], ["Ga", 0.0, 0.0, 0.0975], ["Ga", 0.1667, 0.3333, 0.0975], ["Ga", 0.3333, 0.6667, 0.0975], ["Ga", 0.3333, 0.1667, 0.0975], ["Ga", 0.5, 0.5, 0.0975], ["Ga", 0.6667, 0.8333, 0.0975], ["Ga", 0.5, 0.0, 0.0975], ["Ga", 0.6667, 0.3333, 0.0975], ["Ga", 0.8333, 0.6667, 0.0975], ["Ga", 0.8333, 0.1667, 0.0975], ["N", 0.1667, 0.6667, 0.1095], ["N", 0.3333, 1.0, 0.1095], ["N", 0.1667, 0.1667, 0.1095], ["N", 0.3333, 0.5, 0.1095], ["N", 0.5, 0.8333, 0.1095], ["N", 0.5, 0.3333, 0.1095], ["N", 0.6667, 0.6667, 0.1095], ["N", 0.8333, 1.0, 0.1095], ["N", 0.6667, 0.1667, 0.1095], ["N", 0.8333, 0.5, 0.1095], ["N", 0.0, 0.8333, 0.1095], ["N", 1.0, 0.3333, 0.1095], ["Ga", 0.1667, 0.6667, 0.1462], ["Ga", 0.3333, 1.0, 0.1462], ["Ga", 0.1667, 0.1667, 0.1462], ["Ga", 0.3333, 0.5, 0.1462], ["Ga", 0.5, 0.8333, 0.1462], ["Ga", 0.5, 0.3333, 0.1462], ["Ga", 0.6667, 0.6667, 0.1462], ["Ga", 0.8333, 1.0, 0.1462], ["Ga", 0.6667, 0.1667, 0.1462], ["Ga", 0.8333, 0.5, 0.1462], ["Ga", 0.0, 0.8333, 0.1462], ["Ga", 1.0, 0.3333, 0.1462], ["N", 0.0, 0.5, 0.1582], ["N", 0.1667, 0.8333, 0.1582], ["N", 0.0, 0.0, 0.1582], ["N", 0.1667, 0.3333, 0.1582], ["N", 0.3333, 0.6667, 0.1582], ["N", 0.3333, 0.1667, 0.1582], ["N", 0.5, 0.5, 0.1582], ["N", 0.6667, 0.8333, 0.1582], ["N", 0.5, 0.0, 0.1582], ["N", 0.6667, 0.3333, 0.1582], ["N", 0.8333, 0.6667, 0.1582], ["N", 0.8333, 0.1667, 0.1582], ["Ga", 0.0, 0.5, 0.1949], ["Ga", 0.1667, 0.8333, 0.1949], ["Ga", 0.0, 0.0, 0.1949], ["Ga", 0.1667, 0.3333, 0.1949], ["Ga", 0.3333, 0.6667, 0.1949], ["Ga", 0.3333, 0.1667, 0.1949], ["Ga", 0.5, 0.5, 0.1949], ["Ga", 0.6667, 0.8333, 0.1949], ["Ga", 0.5, 0.0, 0.1949], ["Ga", 0.6667, 0.3333, 0.1949], ["Ga", 0.8333, 0.6667, 0.1949], ["Ga", 0.8333, 0.1667, 0.1949], ["N", 0.1667, 0.6667, 0.2069], ["N", 0.3333, 1.0, 0.2069], ["N", 0.1667, 0.1667, 0.2069], ["N", 0.3333, 0.5, 0.2069], ["N", 0.5, 0.8333, 0.2069], ["N", 0.5, 0.3333, 0.2069], ["N", 0.6667, 0.6667, 0.2069], ["N", 0.8333, 1.0, 0.2069], ["N", 0.6667, 0.1667, 0.2069], ["N", 0.8333, 0.5, 0.2069], ["N", 0.0, 0.8333, 0.2069], ["N", 1.0, 0.3333, 0.2069], ["H", 0.3333, 1.0, 0.2261], ["H", 0.1667, 0.1667, 0.2261], ["H", 0.3333, 0.5, 0.2261], ["H", 0.5, 0.8333, 0.2261], ["H", 0.6667, 0.6667, 0.2261], ["H", 0.6667, 0.1667, 0.2261], ["H", 0.8333, 0.5, 0.2261], ["H", 0.0, 0.8333, 0.2261], ["H", 1.0, 0.3333, 0.2261], ["Ba", 0.8333, 0.046, 0.9333], ["Ba", 0.5172, 0.1481, 0.5971], ["O", 0.3243, 0.4796, 0.6789], ["O", 0.0697, 0.3482, 0.6682], ["O", 0.5027, 0.2387, 0.7088], ["O", 0.6653, 0.8853, 0.5602], ["B", 0.8545, 0.0227, 0.6068], ["O", 0.7302, 0.0176, 0.598], ["O", 0.0635, 0.3063, 0.9077], ["O", 0.4876, 0.4606, 0.9661], ["B", 0.6224, 0.4956, 0.8621], ["O", 0.2978, 0.8507, 0.8437], ["O", 0.7692, 0.6227, 0.5604], ["O", 0.86, 0.9008, 0.6002], ["O", 0.7327, 0.6747, 0.7428], ["O", 0.3892, 0.8925, 0.9043], ["O", 0.2284, 0.6528, 0.6151], ["Ba", 0.1648, 0.694, 0.9311], ["Ba", 0.8235, 0.7983, 0.6993], ["B", 0.3714, 0.3849, 0.6731], ["O", 0.9798, 0.9565, 0.9661], ["O", 0.5973, 0.8614, 0.9107], ["O", 0.4365, 0.4583, 0.5596], ["Ba", 0.0308, 0.3835, 0.6006], ["B", 0.4489, 0.33, 0.9566], ["O", 0.8662, 0.9203, 0.743], ["O", 0.3124, 0.5001, 0.9159], ["B", 0.9965, 0.423, 0.6663], ["O", 0.3136, 0.9096, 0.621], ["B", 0.6263, 0.3008, 0.9415], ["O", 0.491, 0.3906, 0.6783], ["B", 0.113, 0.2159, 0.8479], ["O", 0.568, 0.2281, 0.6664], ["O", 0.6073, 0.6893, 0.6431], ["B", 0.3088, 0.3985, 0.5715], ["Ba", 0.7254, 0.4848, 0.6446], ["O", 0.4208, 0.4153, 0.775], ["O", 0.0067, 0.4941, 0.6894], ["O", 0.7901, 0.8001, 0.7824], ["O", 0.5233, 0.9699, 0.9662], ["B", 0.9482, 0.8945, 0.5818], ["O", 0.7228, 0.2294, 0.7474], ["Ba", 0.587, 0.6418, 0.8093], ["O", 0.0603, 0.5532, 0.5606], ["O", 0.0763, 0.0019, 0.6872], ["O", 0.7882, 0.2031, 0.7904], ["B", 0.1992, 0.3706, 0.669], ["O", 0.7267, 0.3869, 0.5651], ["B", 0.9195, 0.5137, 0.7751], ["B", 0.5182, 0.2746, 0.6845], ["B", 0.1919, 0.4054, 0.9121], ["O", 0.0199, 0.2378, 0.8387], ["O", 0.8225, 0.554, 0.6937], ["B", 0.0101, 0.3458, 0.9655], ["O", 0.8563, 0.7058, 0.9655], ["O", 0.158, 0.2931, 0.771], ["B", 0.9959, 0.8709, 0.905], ["O", 0.9967, 0.8057, 0.5877], ["B", 0.5057, 0.8383, 0.9647], ["O", 0.3733, 0.7201, 0.9655], ["B", 0.6014, 0.7678, 0.6595], ["B", 0.662, 0.9703, 0.8359], ["B", 0.1941, 0.673, 0.5612], ["B", 0.4947, 0.8786, 0.9067], ["Ba", 0.9287, 0.0645, 0.7967], ["O", 0.1277, 0.3335, 0.966], ["O", 0.6901, 0.2597, 0.9242], ["B", 0.7913, 0.7892, 0.7574], ["O", 0.1639, 0.2188, 0.7138], ["B", 0.1924, 0.7859, 0.7046], ["O", 0.6674, 0.3186, 0.9657], ["B", 0.7525, 0.1668, 0.7662], ["B", 0.2894, 0.3533, 0.7726], ["B", 0.9333, 0.7004, 0.606], ["Ba", 0.6063, 0.626, 0.9272], ["B", 0.2681, 0.7803, 0.6177], ["O", 0.6295, 0.2514, 0.8798], ["O", 0.3525, 0.2071, 0.9664], ["O", 0.6149, 0.0476, 0.8427], ["O", 0.8799, 0.2245, 0.9675], ["Ba", 0.5594, 0.6672, 0.5932], ["O", 0.8427, 0.5016, 0.7935], ["O", 0.5315, 0.4181, 0.6113], ["O", 0.9555, 0.1257, 0.6193], ["O", 0.6355, 0.4644, 0.8397], ["Ba", 0.5899, 0.0613, 0.7007], ["O", 0.3153, 0.402, 0.5979], ["B", 0.7826, 0.5223, 0.5731], ["O", 0.3198, 0.8536, 0.7073], ["O", 0.8373, 0.2521, 0.8942], ["Ba", 0.3582, 0.0629, 0.8722], ["O", 0.8775, 0.8526, 0.9111], ["O", 0.2023, 0.1857, 0.8557], ["O", 0.7211, 0.9029, 0.829], ["O", 0.107, 0.8307, 0.9662], ["O", 0.0208, 0.4762, 0.9663], ["O", 0.3244, 0.1949, 0.6085], ["O", 0.6087, 0.5378, 0.883], ["O", 0.6133, 0.8468, 0.6775], ["Ba", 0.1199, 0.0141, 0.6332], ["Ba", 0.6346, 0.4092, 0.7434], ["B", 0.1222, 0.1124, 0.7003], ["O", 0.2133, 0.805, 0.5584], ["B", 0.8158, 0.0122, 0.7382], ["O", 0.8039, 0.1414, 0.5603], ["O", 0.7652, 0.0449, 0.7595], ["O", 0.3108, 0.6558, 0.5604], ["O", 0.0573, 0.7195, 0.7028], ["O", 0.9884, 0.524, 0.7555], ["B", 0.7103, 0.2579, 0.8984], ["B", 0.3526, 0.7841, 0.8347], ["B", 0.9516, 0.5808, 0.6945], ["O", 0.849, 0.5602, 0.5969], ["Ba", 0.0158, 0.3318, 0.7298], ["O", 0.2472, 0.2791, 0.6613], ["O", 0.4076, 0.7162, 0.8261], ["O", 0.8274, 0.0674, 0.7156], ["O", 0.1149, 0.8876, 0.9005], ["O", 0.1806, 0.3386, 0.5609], ["B", 0.9673, 0.3613, 0.9002], ["O", 0.4724, 0.1377, 0.5501], ["O", 0.9876, 0.9798, 0.5619], ["Ba", 0.783, 0.3177, 0.8332], ["O", 0.6247, 0.8231, 0.9655], ["B", 0.3938, 0.3356, 0.607], ["O", 0.9264, 0.4188, 0.6465], ["B", 0.981, 0.8317, 0.9646], ["B", 0.734, 0.014, 0.5713], ["O", 0.0172, 0.4951, 0.901], ["O", 0.9472, 0.7264, 0.6303], ["O", 0.5209, 0.3294, 0.9345]]}, "structure_after_r2scan": {"lattice_angstrom": [[9.567, 5.524, 0.0], [-9.567, 5.524, 0.0], [0.0, 0.0, 53.293]], "sites_fractional": [["Ga", 0.0045, 0.5035, 0.5269], ["Ga", 0.1662, 0.826, 0.5259], ["Ga", 0.0029, 0.9967, 0.5273], ["Ga", 0.1703, 0.3334, 0.5266], ["Ga", 0.3351, 0.6677, 0.5253], ["Ga", 0.3485, 0.1623, 0.5261], ["Ga", 0.4944, 0.4976, 0.5259], ["Ga", 0.6674, 0.8429, 0.5258], ["Ga", 0.4918, 0.0128, 0.5258], ["Ga", 0.6643, 0.3297, 0.5302], ["Ga", 0.8239, 0.6597, 0.5266], ["Ga", 0.8314, 0.1633, 0.5259], ["N", 0.1672, 0.6628, 0.5124], ["N", 0.3215, 0.9909, 0.5117], ["N", 0.174, 0.1648, 0.5164], ["N", 0.332, 0.5005, 0.5134], ["N", 0.4992, 0.8425, 0.5153], ["N", 0.5058, 0.3381, 0.5147], ["N", 0.6606, 0.6702, 0.5151], ["N", 0.8395, 0.0013, 0.514], ["N", 0.669, 0.17, 0.5144], ["N", 0.8336, 0.4973, 0.5153], ["N", 0.9959, 0.8262, 0.5157], ["N", 0.0007, 0.3317, 0.5159], ["Ga", 0.1665, 0.6662, 0.4771], ["Ga", 0.3316, 0.9985, 0.4765], ["Ga", 0.1681, 0.1661, 0.4787], ["Ga", 0.333, 0.5002, 0.4774], ["Ga", 0.4994, 0.8349, 0.4781], ["Ga", 0.5018, 0.3341, 0.4781], ["Ga", 0.6658, 0.6672, 0.4781], ["Ga", 0.8345, 0.0004, 0.4777], ["Ga", 0.6671, 0.1682, 0.478], ["Ga", 0.8333, 0.499, 0.4786], ["Ga", 0.9997, 0.8321, 0.4785], ["Ga", 0.0003, 0.3338, 0.4785], ["N", 0.0, 0.5, 0.4657], ["N", 0.1667, 0.8333, 0.4657], ["N", 0.0, 0.0, 0.4657], ["N", 0.1667, 0.3333, 0.4657], ["N", 0.3333, 0.6667, 0.4657], ["N", 0.3333, 0.1667, 0.4657], ["N", 0.5, 0.5, 0.4657], ["N", 0.6667, 0.8333, 0.4657], ["N", 0.5, 0.0, 0.4657], ["N", 0.6667, 0.3333, 0.4657], ["N", 0.8333, 0.6667, 0.4657], ["N", 0.8333, 0.1667, 0.4657], ["Ga", 0.0, 0.5, 0.429], ["Ga", 0.1667, 0.8333, 0.429], ["Ga", 0.0, 0.0, 0.429], ["Ga", 0.1667, 0.3333, 0.429], ["Ga", 0.3333, 0.6667, 0.429], ["Ga", 0.3333, 0.1667, 0.429], ["Ga", 0.5, 0.5, 0.429], ["Ga", 0.6667, 0.8333, 0.429], ["Ga", 0.5, 0.0, 0.429], ["Ga", 0.6667, 0.3333, 0.429], ["Ga", 0.8333, 0.6667, 0.429], ["Ga", 0.8333, 0.1667, 0.429], ["N", 0.1667, 0.6667, 0.417], ["N", 0.3333, 1.0, 0.417], ["N", 0.1667, 0.1667, 0.417], ["N", 0.3333, 0.5, 0.417], ["N", 0.5, 0.8333, 0.417], ["N", 0.5, 0.3333, 0.417], ["N", 0.6667, 0.6667, 0.417], ["N", 0.8333, 1.0, 0.417], ["N", 0.6667, 0.1667, 0.417], ["N", 0.8333, 0.5, 0.417], ["N", 0.0, 0.8333, 0.417], ["N", 1.0, 0.3333, 0.417], ["Ga", 0.1667, 0.6667, 0.3803], ["Ga", 0.3333, 1.0, 0.3803], ["Ga", 0.1667, 0.1667, 0.3803], ["Ga", 0.3333, 0.5, 0.3803], ["Ga", 0.5, 0.8333, 0.3803], ["Ga", 0.5, 0.3333, 0.3803], ["Ga", 0.6667, 0.6667, 0.3803], ["Ga", 0.8333, 1.0, 0.3803], ["Ga", 0.6667, 0.1667, 0.3803], ["Ga", 0.8333, 0.5, 0.3803], ["Ga", 0.0, 0.8333, 0.3803], ["Ga", 1.0, 0.3333, 0.3803], ["N", 0.0, 0.5, 0.3683], ["N", 0.1667, 0.8333, 0.3683], ["N", 0.0, 0.0, 0.3683], ["N", 0.1667, 0.3333, 0.3683], ["N", 0.3333, 0.6667, 0.3683], ["N", 0.3333, 0.1667, 0.3683], ["N", 0.5, 0.5, 0.3683], ["N", 0.6667, 0.8333, 0.3683], ["N", 0.5, 0.0, 0.3683], ["N", 0.6667, 0.3333, 0.3683], ["N", 0.8333, 0.6667, 0.3683], ["N", 0.8333, 0.1667, 0.3683], ["Ga", 0.0, 0.5, 0.3315], ["Ga", 0.1667, 0.8333, 0.3315], ["Ga", 0.0, 0.0, 0.3315], ["Ga", 0.1667, 0.3333, 0.3315], ["Ga", 0.3333, 0.6667, 0.3315], ["Ga", 0.3333, 0.1667, 0.3315], ["Ga", 0.5, 0.5, 0.3315], ["Ga", 0.6667, 0.8333, 0.3315], ["Ga", 0.5, 0.0, 0.3315], ["Ga", 0.6667, 0.3333, 0.3315], ["Ga", 0.8333, 0.6667, 0.3315], ["Ga", 0.8333, 0.1667, 0.3315], ["N", 0.1667, 0.6667, 0.3195], ["N", 0.3333, 1.0, 0.3195], ["N", 0.1667, 0.1667, 0.3195], ["N", 0.3333, 0.5, 0.3195], ["N", 0.5, 0.8333, 0.3195], ["N", 0.5, 0.3333, 0.3195], ["N", 0.6667, 0.6667, 0.3195], ["N", 0.8333, 1.0, 0.3195], ["N", 0.6667, 0.1667, 0.3195], ["N", 0.8333, 0.5, 0.3195], ["N", 0.0, 0.8333, 0.3195], ["N", 1.0, 0.3333, 0.3195], ["H", 0.3333, 1.0, 0.3004], ["H", 0.1667, 0.1667, 0.3004], ["H", 0.3333, 0.5, 0.3004], ["H", 0.5, 0.8333, 0.3004], ["H", 0.6667, 0.6667, 0.3004], ["H", 0.6667, 0.1667, 0.3004], ["H", 0.8333, 0.5, 0.3004], ["H", 0.0, 0.8333, 0.3004], ["H", 1.0, 0.3333, 0.3004], ["Ga", 0.0009, 0.5007, 0.0002], ["Ga", 0.1623, 0.8351, 0.9998], ["Ga", 0.9999, 0.0001, 0.0003], ["Ga", 0.1661, 0.3336, 0.9998], ["Ga", 0.3362, 0.6696, 0.9998], ["Ga", 0.3352, 0.1707, 0.9997], ["Ga", 0.4975, 0.495, 0.0], ["Ga", 0.666, 0.8331, 0.0002], ["Ga", 0.5017, 0.0002, 0.9997], ["Ga", 0.6665, 0.3323, 0.0], ["Ga", 0.8321, 0.6666, 1.0], ["Ga", 0.8357, 0.1725, 0.0007], ["N", 0.1683, 0.67, 0.011], ["N", 0.3331, 0.0009, 0.0106], ["N", 0.1664, 0.1672, 0.0115], ["N", 0.3332, 0.5009, 0.0112], ["N", 0.501, 0.8339, 0.0133], ["N", 0.5021, 0.3332, 0.013], ["N", 0.6643, 0.6649, 0.0112], ["N", 0.833, 0.0016, 0.0112], ["N", 0.6665, 0.1661, 0.012], ["N", 0.8341, 0.5012, 0.0113], ["N", 0.9975, 0.8333, 0.0134], ["N", 0.002, 0.3362, 0.0137], ["Ga", 0.1671, 0.6672, 0.0483], ["Ga", 0.3335, 0.0002, 0.0481], ["Ga", 0.1667, 0.1669, 0.0485], ["Ga", 0.3332, 0.5001, 0.0483], ["Ga", 0.5001, 0.8335, 0.0491], ["Ga", 0.5005, 0.3333, 0.049], ["Ga", 0.6663, 0.6664, 0.0484], ["Ga", 0.8333, 0.0003, 0.0484], ["Ga", 0.6665, 0.1664, 0.0486], ["Ga", 0.8335, 0.5002, 0.0484], ["Ga", 0.9997, 0.8333, 0.0492], ["Ga", 0.0005, 0.3338, 0.0493], ["N", 0.0, 0.5, 0.0607], ["N", 0.1667, 0.8333, 0.0607], ["N", 0.0, 0.0, 0.0607], ["N", 0.1667, 0.3333, 0.0607], ["N", 0.3333, 0.6667, 0.0607], ["N", 0.3333, 0.1667, 0.0607], ["N", 0.5, 0.5, 0.0607], ["N", 0.6667, 0.8333, 0.0607], ["N", 0.5, 0.0, 0.0607], ["N", 0.6667, 0.3333, 0.0607], ["N", 0.8333, 0.6667, 0.0607], ["N", 0.8333, 0.1667, 0.0607], ["Ga", 0.0, 0.5, 0.0975], ["Ga", 0.1667, 0.8333, 0.0975], ["Ga", 0.0, 0.0, 0.0975], ["Ga", 0.1667, 0.3333, 0.0975], ["Ga", 0.3333, 0.6667, 0.0975], ["Ga", 0.3333, 0.1667, 0.0975], ["Ga", 0.5, 0.5, 0.0975], ["Ga", 0.6667, 0.8333, 0.0975], ["Ga", 0.5, 0.0, 0.0975], ["Ga", 0.6667, 0.3333, 0.0975], ["Ga", 0.8333, 0.6667, 0.0975], ["Ga", 0.8333, 0.1667, 0.0975], ["N", 0.1667, 0.6667, 0.1095], ["N", 0.3333, 1.0, 0.1095], ["N", 0.1667, 0.1667, 0.1095], ["N", 0.3333, 0.5, 0.1095], ["N", 0.5, 0.8333, 0.1095], ["N", 0.5, 0.3333, 0.1095], ["N", 0.6667, 0.6667, 0.1095], ["N", 0.8333, 1.0, 0.1095], ["N", 0.6667, 0.1667, 0.1095], ["N", 0.8333, 0.5, 0.1095], ["N", 0.0, 0.8333, 0.1095], ["N", 1.0, 0.3333, 0.1095], ["Ga", 0.1667, 0.6667, 0.1462], ["Ga", 0.3333, 1.0, 0.1462], ["Ga", 0.1667, 0.1667, 0.1462], ["Ga", 0.3333, 0.5, 0.1462], ["Ga", 0.5, 0.8333, 0.1462], ["Ga", 0.5, 0.3333, 0.1462], ["Ga", 0.6667, 0.6667, 0.1462], ["Ga", 0.8333, 1.0, 0.1462], ["Ga", 0.6667, 0.1667, 0.1462], ["Ga", 0.8333, 0.5, 0.1462], ["Ga", 0.0, 0.8333, 0.1462], ["Ga", 1.0, 0.3333, 0.1462], ["N", 0.0, 0.5, 0.1582], ["N", 0.1667, 0.8333, 0.1582], ["N", 0.0, 0.0, 0.1582], ["N", 0.1667, 0.3333, 0.1582], ["N", 0.3333, 0.6667, 0.1582], ["N", 0.3333, 0.1667, 0.1582], ["N", 0.5, 0.5, 0.1582], ["N", 0.6667, 0.8333, 0.1582], ["N", 0.5, 0.0, 0.1582], ["N", 0.6667, 0.3333, 0.1582], ["N", 0.8333, 0.6667, 0.1582], ["N", 0.8333, 0.1667, 0.1582], ["Ga", 0.0, 0.5, 0.1949], ["Ga", 0.1667, 0.8333, 0.1949], ["Ga", 0.0, 0.0, 0.1949], ["Ga", 0.1667, 0.3333, 0.1949], ["Ga", 0.3333, 0.6667, 0.1949], ["Ga", 0.3333, 0.1667, 0.1949], ["Ga", 0.5, 0.5, 0.1949], ["Ga", 0.6667, 0.8333, 0.1949], ["Ga", 0.5, 0.0, 0.1949], ["Ga", 0.6667, 0.3333, 0.1949], ["Ga", 0.8333, 0.6667, 0.1949], ["Ga", 0.8333, 0.1667, 0.1949], ["N", 0.1667, 0.6667, 0.2069], ["N", 0.3333, 1.0, 0.2069], ["N", 0.1667, 0.1667, 0.2069], ["N", 0.3333, 0.5, 0.2069], ["N", 0.5, 0.8333, 0.2069], ["N", 0.5, 0.3333, 0.2069], ["N", 0.6667, 0.6667, 0.2069], ["N", 0.8333, 1.0, 0.2069], ["N", 0.6667, 0.1667, 0.2069], ["N", 0.8333, 0.5, 0.2069], ["N", 0.0, 0.8333, 0.2069], ["N", 1.0, 0.3333, 0.2069], ["H", 0.3333, 1.0, 0.2261], ["H", 0.1667, 0.1667, 0.2261], ["H", 0.3333, 0.5, 0.2261], ["H", 0.5, 0.8333, 0.2261], ["H", 0.6667, 0.6667, 0.2261], ["H", 0.6667, 0.1667, 0.2261], ["H", 0.8333, 0.5, 0.2261], ["H", 0.0, 0.8333, 0.2261], ["H", 1.0, 0.3333, 0.2261], ["Ba", 0.8516, 0.043, 0.9326], ["Ba", 0.5155, 0.1531, 0.5957], ["O", 0.352, 0.4932, 0.6817], ["O", 0.113, 0.3689, 0.6623], ["O", 0.5413, 0.2657, 0.7157], ["O", 0.6678, 0.8792, 0.5603], ["B", 0.8619, 0.0261, 0.607], ["O", 0.7342, 0.0112, 0.598], ["O", 0.0715, 0.3021, 0.9084], ["O", 0.4927, 0.4595, 0.9659], ["B", 0.6213, 0.4713, 0.8628], ["O", 0.2704, 0.8473, 0.8392], ["O", 0.7634, 0.6175, 0.5597], ["O", 0.8756, 0.9077, 0.601], ["O", 0.7179, 0.6365, 0.7466], ["O", 0.3996, 0.8661, 0.9016], ["O", 0.2414, 0.665, 0.6141], ["Ba", 0.1771, 0.6903, 0.9315], ["Ba", 0.7996, 0.7658, 0.7029], ["B", 0.4044, 0.4013, 0.6776], ["O", 0.9858, 0.9564, 0.966], ["O", 0.6186, 0.8556, 0.9089], ["O", 0.4461, 0.4661, 0.5598], ["Ba", 0.0565, 0.3943, 0.6014], ["B", 0.4549, 0.3289, 0.9565], ["O", 0.8431, 0.8812, 0.7471], ["O", 0.3216, 0.4965, 0.9159], ["B", 0.0282, 0.4316, 0.6646], ["O", 0.3147, 0.9186, 0.621], ["B", 0.6366, 0.304, 0.9422], ["O", 0.526, 0.4158, 0.6847], ["B", 0.11, 0.1839, 0.8533], ["O", 0.6059, 0.2548, 0.6734], ["O", 0.6222, 0.6989, 0.6445], ["B", 0.319, 0.4059, 0.5717], ["Ba", 0.7464, 0.4875, 0.6447], ["O", 0.3921, 0.3839, 0.7839], ["O", 0.0378, 0.4912, 0.6889], ["O", 0.7475, 0.7583, 0.7862], ["O", 0.5156, 0.966, 0.9659], ["B", 0.9543, 0.8985, 0.5811], ["O", 0.7427, 0.2234, 0.7536], ["Ba", 0.5505, 0.6146, 0.816], ["O", 0.0615, 0.5544, 0.5606], ["O", 0.0475, 0.9873, 0.6867], ["O", 0.7756, 0.1698, 0.7972], ["B", 0.2361, 0.3862, 0.6691], ["O", 0.7228, 0.383, 0.5644], ["B", 0.9363, 0.4941, 0.7807], ["B", 0.5576, 0.3034, 0.6914], ["B", 0.2008, 0.4012, 0.9126], ["O", 0.0136, 0.198, 0.8435], ["O", 0.8745, 0.5816, 0.6891], ["B", 0.0114, 0.3432, 0.9653], ["O", 0.8557, 0.7058, 0.9654], ["O", 0.1326, 0.2473, 0.7753], ["B", 0.0143, 0.8609, 0.9059], ["O", 0.9947, 0.8014, 0.5847], ["B", 0.5081, 0.8388, 0.9646], ["O", 0.3792, 0.7156, 0.9655], ["B", 0.6115, 0.7753, 0.6608], ["B", 0.6364, 0.946, 0.8414], ["B", 0.1961, 0.6737, 0.5612], ["B", 0.5101, 0.862, 0.9046], ["Ba", 0.9082, 0.0186, 0.8031], ["O", 0.1309, 0.334, 0.9657], ["O", 0.7079, 0.2692, 0.9253], ["B", 0.7639, 0.75, 0.7614], ["O", 0.1471, 0.2098, 0.7121], ["B", 0.2268, 0.7818, 0.7111], ["O", 0.6751, 0.322, 0.9664], ["B", 0.7596, 0.15, 0.7722], ["B", 0.2621, 0.3154, 0.7796], ["B", 0.9388, 0.7, 0.6037], ["Ba", 0.6255, 0.6245, 0.9273], ["B", 0.2741, 0.7903, 0.6174], ["O", 0.6386, 0.2515, 0.8813], ["O", 0.3577, 0.2054, 0.966], ["O", 0.5894, 0.0242, 0.8476], ["O", 0.8831, 0.2191, 0.967], ["Ba", 0.5777, 0.6696, 0.5942], ["O", 0.8398, 0.4747, 0.7958], ["O", 0.5359, 0.4162, 0.6129], ["O", 0.9592, 0.1314, 0.6196], ["O", 0.617, 0.4247, 0.8408], ["Ba", 0.6111, 0.0724, 0.7047], ["O", 0.3271, 0.4131, 0.5982], ["B", 0.7792, 0.5183, 0.5724], ["O", 0.3525, 0.8655, 0.7136], ["O", 0.8464, 0.2506, 0.8945], ["Ba", 0.3696, 0.0502, 0.872], ["O", 0.8971, 0.8457, 0.912], ["O", 0.2051, 0.1643, 0.8617], ["O", 0.6935, 0.8759, 0.8351], ["O", 0.1064, 0.824, 0.966], ["O", 0.0194, 0.4723, 0.9661], ["O", 0.322, 0.1991, 0.6088], ["O", 0.6248, 0.5352, 0.8824], ["O", 0.6164, 0.8505, 0.6789], ["Ba", 0.1203, 0.0131, 0.6342], ["Ba", 0.6202, 0.379, 0.7577], ["B", 0.0976, 0.0993, 0.6994], ["O", 0.2168, 0.8061, 0.5581], ["B", 0.815, 0.9901, 0.7431], ["O", 0.7995, 0.135, 0.5602], ["O", 0.777, 0.0324, 0.7647], ["O", 0.3113, 0.6543, 0.5602], ["O", 0.0937, 0.703, 0.7094], ["O", 0.0278, 0.5119, 0.7648], ["B", 0.7221, 0.2603, 0.8997], ["B", 0.322, 0.7741, 0.8321], ["B", 0.9912, 0.585, 0.6943], ["O", 0.8491, 0.5582, 0.5957], ["Ba", 0.0143, 0.3197, 0.7342], ["O", 0.289, 0.2951, 0.664], ["O", 0.3751, 0.7014, 0.8253], ["O", 0.8303, 0.0478, 0.7206], ["O", 0.1315, 0.8739, 0.9011], ["O", 0.1904, 0.3414, 0.5612], ["B", 0.9779, 0.3582, 0.9007], ["O", 0.4682, 0.134, 0.5499], ["O", 0.9887, 0.9859, 0.5616], ["Ba", 0.7882, 0.3003, 0.8375], ["O", 0.6313, 0.8311, 0.9652], ["B", 0.3978, 0.3395, 0.6081], ["O", 0.9505, 0.429, 0.6461], ["B", 0.9831, 0.8295, 0.9645], ["B", 0.7352, 0.0081, 0.5714], ["O", 0.0288, 0.4922, 0.9009], ["O", 0.9615, 0.7288, 0.6278], ["O", 0.5295, 0.3287, 0.9347]]}, "definitions": "The barrier for holes is the channel's valence edge less the insulator's, and that for electrons is the insulator's conduction edge less the channel's. By our own rule, the glass's valence edge passes over one filled level for every 20 anions, which in oxides usually puts it 0.2 to 0.7 eV under the highest, and with nitrogen can put it further. Its conduction edge passes over up to as many empty levels that are spread over fewer than ten atoms.", "run_times": ["r²SCAN and HSE06 on the channel's crystal (4 atoms): 11 s on 16 vCPUs (Intel Xeon).", "melt, quench and vibrations of the glass with PET-MAD, 6 runs (115 atoms): 1,109 to 2,921 s each on 4 vCPUs (AMD EPYC, Intel Xeon).", "r²SCAN relaxation of the glass in the DFT code, 6 runs (115 atoms): 642 to 1,102 s each on 16 vCPUs (AMD EPYC, Intel Xeon).", "levels of the glass in the DFT code, once with HSE06 and twice with dielectric-dependent PBE0, 6 runs (115 atoms): 275 to 688 s each on 16 vCPUs (AMD EPYC, Intel Xeon).", "melt and quench of the insulator on the channel with PET-MAD, 10 runs (299 atoms): 815 to 1,498 s each on 16 vCPUs (AMD EPYC, Intel Xeon).", "r²SCAN relaxation of the stack in the DFT code, 10 runs (389 atoms): 506 to 1,029 s each on 16 vCPUs (AMD EPYC, Intel Xeon)."]}